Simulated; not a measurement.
{"formula": "Li3Ru2O6", "space_group": "C2/m", "property": "electric field gradients and quadrupole couplings", "method": {"name": "r²SCAN", "program": "dft", "known_error": "In our tests on 74 crystals, none a known magnet or with a U, 83 quadrupole couplings lay typically 10% from the measured ones, but small ones can be far off, and in four salts with nearly degenerate d orbitals Fe's Mössbauer splittings were mostly 1.6 to 3 times too large."}, "notes": ["The gradients are for atoms at rest. Vzz is the tensor's principal value of largest size. A coupling is the size of eQVzz/h, for the isotope's tabulated quadrupole moment Q (Stone, IAEA, INDC(NDS)-0833, 2021). A site's number counts its element's sites in the structure's order.", "The gradients are those of the magnetic state, whose order, uneven filling of the orbitals or slight distortion can give a site a gradient or an asymmetry that the structure's symmetry forbids. Where it makes a site's atoms differ, the largest is given. An NQR line leaves out the hyperfine field of that order, which would split it.", "The remaining notes are on the crystal's structure and ground state.", "r²SCAN can choose the wrong magnetic order, or give one to a crystal that really has none."], "caution": "Some of these results are doubtful; see the notes after them.", "values": {"sites": {"Li1": {"Vzz_1e21_V_per_m2": 0.125, "asymmetry": 0.51, "Vzz_axis": "at 75° to its shortest bond (to O)", "isotope": "7Li", "quadrupole_coupling_size_MHz": 0.121, "highest_NQR_line_MHz": 0.063}, "Li2": {"Vzz_1e21_V_per_m2": 0.031, "asymmetry": 0.88, "Vzz_axis": "at 71° to its shortest bond (to O)", "isotope": "7Li", "quadrupole_coupling_size_MHz": 0.03, "highest_NQR_line_MHz": 0.017}, "Ru": {"Vzz_1e21_V_per_m2": 7.34, "asymmetry": 0.57, "isotope": "101Ru", "quadrupole_coupling_size_MHz": 81.7, "highest_NQR_line_MHz": 23.2}, "O1": {"Vzz_1e21_V_per_m2": -7.07, "asymmetry": 0.57, "isotope": "17O", "quadrupole_coupling_size_MHz": 4.38, "highest_NQR_line_MHz": 1.24}, "O2": {"Vzz_1e21_V_per_m2": -7.24, "asymmetry": 0.59, "isotope": "17O", "quadrupole_coupling_size_MHz": 4.48, "highest_NQR_line_MHz": 1.27}}}, "structure": {"cell": {"a": 5.104, "b": 8.488, "c": 5.066, "beta": 106.85}, "sites": [["Li", "2a", 0, 0, 0], ["Li", "4h", 0, 0.1654, 0.5], ["Ru", "4g", 0, 0.3519, 0], ["O", "4i", 0.2554, 0, 0.7472], ["O", "8j", 0.2321, 0.1807, 0.2121]], "relaxed_in": "r²SCAN", "starting_structure": "a calculated one from the Open Quantum Materials Database"}, "ground_state": {"method": "r²SCAN", "program": "dft", "energy_above_hull_meV_per_atom": 60, "magnetic_order": "antiferromagnetic"}, "notes_on_the_results": {"notes": ["Where the asymmetry is near 1, Vzz's sign and axis say little.", "The remaining notes are on the crystal's structure and ground state.", "The pattern of the opposed spins is in doubt, since the order that was lowest in rougher runs seems to lack a change of structure by which the ground state gained.", "In its magnetic order, a distortion strains the crystal by up to 0.6% and shifts atoms by up to 0.03 Å, which is averaged out in the structure that is given.", "Without a U, the gap in r²SCAN of a compound with moments on an open d shell can be several times too narrow.", "The ground state leaves out spin–orbit coupling, which is strong on Ru, and can change or remove the moments, and with them the order and any gap."]}, "run_times": {"this_property": ["r²SCAN single point with electric field gradients (22 atoms, 256 k-points, spin-polarised): 18 s on 16 vCPUs (AMD EPYC)."]}}